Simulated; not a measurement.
{"property": "adsorption energy", "adsorbate": "HCOOH", "adsorbate_name": "formic acid", "adsorbate_formula": "CH2O2", "surface": "bare Ru(0001)", "series": ["Adsorption of the carboxylic acids, RCOOH, on bare Ru(0001), changing the group R", "Adsorption of HCOOH on the close-packed faces of bare metals, changing the metal", "Adsorption of HCOOH on the metals, nitrides and oxides that meet in selective deposition, changing the surface", "Adsorption of HCOOH on Ru(0001), changing how the surface is ended"], "definition": "The energy of the slab with one adsorbate, less those of the relaxed clean slab and the free adsorbate, so that a negative one means binding. It has no zero-point, thermal or spin–orbit term.", "method": "Plane-wave PAW DFT, with a dipole correction and Gaussian smearing of 0.2 eV, extrapolated to none. r²SCAN+rVV10 relaxed the slabs at a cutoff of 570 eV with a shifted 2×2 mesh, and their energies are single points with a shifted 3×3 mesh. rev-vdW-DF2 and vdW-DF2 each relaxed the lowest structure and its references again, with no search of its own (so a looser form may be lower in it) and with the slab scaled to its own lattice, at 510 eV (570 for vdW-DF2). The free adsorbate is in a box, at Γ with 0.01 eV of smearing. The DFT code's cutoffs are the middle of a smooth edge, and its single points have its search for lower electronic states. The slab's runs have no spin.", "slab": "The slab was cut from the bulk crystal, with 4 atomic layers. The lowest 2 are held at the bulk's places. Its cell has 64 Ru, and one adsorbate on one side, which is 0.99 per nm².", "search": "The learned potential PET-MAD with D3 and another learned potential proposed poses from 208 starts and 48 further moves. DFT took a few steps in 11 trials, and went on to relax 6. The search was for the whole molecule, and didn't look for its reactions, whose products may lie much lower. Starts were put in contact, so a barrier may lie between the gas and a structure here.", "known_errors": "Against 16 measured energies of NH₃ and small organic molecules on Cu, Ag, Au and Pt, r²SCAN+rVV10 failed our check. It missed them by 0.22 eV on average (31% of their mean), always binding too strongly, and changes between like cases by 0.22 eV (42%). The other methods' errors in the energies were 11% in rev-vdW-DF2, 34% in vdW-DF2 and 55% in RPBE (4 cases). Against the RPA on its own structures, on Cu, Ru, Mo and TiN, r²SCAN+rVV10 bound molecules more strongly by 0.42 eV on average (44%, in 38 cases), and atoms and radicals by 0.45 eV (12%, in 17). rev-vdW-DF2 did so by 21% and 13%. In 70 random cases, two searches that were at least as thorough as this one differed by over 0.05 eV in five (by up to 1.2 eV, or about 50%), and in a sixth only one of them found a minimum with the molecule whole. So a lower structure is missed in a few per cent or more. In 25 cases, 1.3 to 2 times the area moved the energy by 0.02 eV on average (1%), and 0.19 at most. On ten metallic faces two more held layers moved CO's and O's energies by 0.06 eV on average (2%), and by 0.13 at most.", "adsorption_energy_eV": {"r²SCAN+rVV10": -1.01, "rev-vdW-DF2": -0.84, "vdW-DF2": -0.59}, "agreement": "The 3 functionals agree on the sign. They span 0.42 eV, or 42% of r²SCAN+rVV10's value.", "lower_product_from_another_start": {"about": "So in r²SCAN+rVV10 the whole adsorbate is at best metastable. The barrier to this wasn't calculated and may be high, and other products may lie lower.", "binding": "It is split into CHO2 (bonded to the surface's Ru) and H (bonded to the surface's Ru). Within the adsorbate 1 C–H bond opened.", "energy_from_the_same_zero_eV": {"r²SCAN+rVV10": -1.62, "rev-vdW-DF2": -1.37, "vdW-DF2": -0.69}}, "log10_of_the_desorption_rate_per_s": {"about": "Only an estimate, which takes the binding energy for the barrier. Its prefactor of 1e16 per second is assumed, and could be off by two or three powers of ten. Each 0.1 eV of error in the energy is about another, and r²SCAN+rVV10 mostly binds too strongly, so the true rate is probably higher, and may lie outside the range. A reaction may come first.", "150 °C": {"r²SCAN+rVV10": 4, "range_over_the_functionals": [4, 9]}, "300 °C": {"r²SCAN+rVV10": 7, "range_over_the_functionals": [7, 11]}}, "in_r²SCAN+rVV10": {"geometry": {"about": "A bond here is a distance within 0.4 Å of the sum of two covalent radii, or 0.3 Å with H.", "binding": "1 of its O is bonded to 1 Ru of the surface.", "bonds_to_the_surface": {"adsorbate O (which had bonds to 1 C) to surface Ru": {"ang": [2.16], "bond_index_ICOBI": [0.26]}}, "height_of_its_lowest_O_over_the_outermost_Ru_ang": 2.2, "its_most_changed_bonds_free_and_adsorbed_ang": {"C–O": [[1.343, 1.299], [1.197, 1.229]], "O–H": [[0.97, 1.011]], "C–H": [[1.098, 1.093]]}, "largest_move_in_the_slab_but_for_H_ang": {"Ru": 0.06}, "shortest_distance_to_its_periodic_images_ang": 8.81}, "parts_of_the_energy_eV": {"straining_the_slab": 0.05, "straining_the_adsorbate": 0.12, "joining_the_two_in_those_shapes": -1.18}, "rVV10's_term_within_the_whole_eV": -0.26, "bader_charges_e": {"net_on_the_adsorbate's_atoms": -0.06, "at_its_closest_bonds_before_and_after": {"adsorbate O (which had bonds to 1 C)": [-1.21, -1.22], "surface Ru": [-0.06, 0.14]}}, "dipole_of_the_free_adsorbate_debye": 1.55, "work_function_clean_and_covered_eV": [5.15, 4.47], "d_band_centre_of_the_clean_site_from_the_fermi_level_eV": {"Ru": -1.59}, "vibrations": {"about": "Harmonic and unscaled. The slab is fixed but for atoms bonded to the adsorbate (unless 6.5 or more times as heavy as their partner), so some modes are partly the slab's. The zero-point change is with all of it fixed. The adsorbed list has only modes with over 12% of their kinetic energy on the adsorbate. Modes against the surface are rough, and those under 100 cm⁻¹ aren't listed.", "free_per_cm": [3706, 3030, 1809, 1400, 1300, 1117, 1044, 693, 631], "adsorbed_per_cm": [3091, 2834, 1643, 1399, 1331, 1178, 1015, 753, 671, 296, 285, 177, 156, 132], "change_of_zero_point_energy_on_adsorption_eV": 0.01}, "other_relaxed_structures": [{"binding": "Its C is bonded to 1 Ru of the surface; 2 of its O are each bonded to 1 Ru of the surface.", "closest_bonds": ["adsorbate C (which had bonds to 1 H and 2 O) to surface Ru, 2.12 Å", "adsorbate O (which had bonds to 1 C) to surface Ru, 2.05 Å"], "energy_from_the_same_zero_eV": -0.96}, {"binding": "Its C is bonded to 3 Ru of the surface; 2 of its O are each bonded to 1 Ru of the surface; 1 of its H is bonded to 1 Ru of the surface.", "closest_bonds": ["adsorbate C (which had bonds to 1 H and 2 O) to surface Ru, 2.15 Å", "adsorbate O (which had bonds to 1 C) to surface Ru, 2.15 Å"], "energy_from_the_same_zero_eV": -0.88}], "structure": {"about": "In Å, from the slab's nearest atom, with z along the outward normal.", "cell_ang": [[10.788, 0.0, 0.0], [-5.394, 9.343, 0.0], [0.0, 0.0, 23.0]], "adsorbate": ["O 1.54 0.90 2.99", "C 0.42 0.25 3.07", "O -0.27 -0.15 2.14", "H 1.79 1.04 2.02", "H 0.10 0.07 4.11"], "nearest_atoms_of_the_slab": ["Ru 0.00 0.00 0.00", "Ru 1.36 2.36 -0.06", "Ru 2.73 0.00 -0.07", "Ru -2.72 0.00 -0.07", "Ru -1.36 -2.37 -0.07", "Ru 4.04 2.33 -0.06", "Ru -1.36 2.35 -0.07", "Ru 1.36 -2.36 -0.07", "Ru 1.35 0.78 -2.10", "Ru 2.69 4.67 -0.06"]}}, "as_the_other_functionals_relaxed_it": {"rev-vdW-DF2": {"lattice_longer_by_percent": 0.5, "bond_from_its_O_to_Ru_ang": 2.17}, "vdW-DF2": {"lattice_longer_by_percent": 3.6, "bond_from_its_O_to_Ru_ang": 2.29}}, "orbital_levels_from_the_vacuum_eV": {"about": "An empty level within 1.2 eV of the vacuum is left out.", "r²SCAN+rVV10": {"free_adsorbate": {"highest_filled": -7.23}}}, "runs_below": "They are those on the slab with its adsorbate, and any that ran out of memory. The references' had like inputs, and are left out with their warnings. The first steps were stopped after six on purpose, which the DFT code can call a failure.", "run_times": ["relaxations with a learned potential, and not DFT (69 atoms): 15 s on one shared H100.", "search for poses with the learned potential PET-MAD-S 1.6.0 and D3 (69 atoms): 623 s on 16 vCPUs (AMD EPYC).", "r²SCAN+rVV10 first steps from several poses in the DFT code, 4 runs (69 atoms): 134 to 497 s each on 8 vCPUs (AMD EPYC).", "r²SCAN+rVV10 relaxation, 6 runs (69 atoms): 82 to 190 s each on 8 vCPUs (AMD EPYC).", "r²SCAN+rVV10 forces at displaced structures, for vibrations, in the DFT code (69 atoms): 1,984 s on 8 vCPUs (AMD EPYC).", "r²SCAN+rVV10 single point, 5 runs (69 atoms): 228 to 449 s each on 8 vCPUs (AMD EPYC, Intel Xeon).", "rev-vdW-DF2 relaxation, 2 runs (69 atoms): 125 s each on 8 vCPUs (AMD EPYC, Intel Xeon).", "rev-vdW-DF2 single point, 2 runs (69 atoms): 74 to 95 s each on 8 vCPUs (AMD EPYC).", "vdW-DF2 relaxation, 2 runs (69 atoms): 163 to 184 s each on 8 vCPUs (AMD EPYC).", "vdW-DF2 single point, 2 runs (69 atoms): 85 to 101 s each on 8 vCPUs (AMD EPYC)."]}